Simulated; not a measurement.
{"formula": "Mn3O2F6", "space_group": "Pc", "property": "electric field gradients and quadrupole couplings", "method": {"name": "r²SCAN+U (U = 1.7 eV on Mn)", "program": "dft", "known_error": "In our tests on 74 crystals, none a known magnet or with a U, 83 quadrupole couplings lay typically 10% from the measured ones, but small ones can be far off, and in four salts with nearly degenerate d orbitals Fe's Mössbauer splittings were mostly 1.6 to 3 times too large."}, "notes": ["The gradients are for atoms at rest. Vzz is the tensor's principal value of largest size. A coupling is the size of eQVzz/h, for the isotope's tabulated quadrupole moment Q (Stone, IAEA, INDC(NDS)-0833, 2021). A site's number counts its element's sites in the structure's order.", "The gradients are those of the magnetic state, whose order, uneven filling of the orbitals or slight distortion can give a site a gradient or an asymmetry that the structure's symmetry forbids. Where it makes a site's atoms differ, the largest is given. An NQR line leaves out the hyperfine field of that order, which would split it.", "The remaining notes are on the crystal's structure and ground state.", "r²SCAN+U can choose the wrong magnetic order, or give one to a crystal that really has none."], "caution": "Some of these results are doubtful; see the notes after them.", "structure": {"cell": {"a": 5.407, "b": 4.701, "c": 9.869, "beta": 95.06}, "sites": [["Mn", "2a", 0, 0.2232, 0], ["Mn", "2a", 0.227, 0.2334, 0.7448], ["Mn", "2a", 0.4786, 0.2733, 0.4905], ["O", "2a", 0.2098, 0.0679, 0.5664], ["O", "2a", 0.2505, 0.408, 0.9173], ["F", "2a", 0.0424, 0.4159, 0.1604], ["F", "2a", 0.4394, 0.0976, 0.3254], ["F", "2a", 0.5147, 0.4213, 0.6652], ["F", "2a", 0.73, 0.0268, 0.0593], ["F", "2a", 0.7641, 0.4907, 0.437], ["F", "2a", 0.9481, 0.0529, 0.829]], "relaxed_in": "r²SCAN+U (U = 1.7 eV on Mn)", "starting_structure": "a calculated one from the Materials Project"}, "values": {"sites": {"Mn1": {"Vzz_1e21_V_per_m2": -3.32, "asymmetry": 0.99, "isotope": "55Mn", "quadrupole_coupling_size_MHz": 26.5, "highest_NQR_line_MHz": 7.01}, "Mn2": {"Vzz_1e21_V_per_m2": 3.95, "asymmetry": 0.36, "Vzz_axis": "at 44° to its shortest bond (to O)", "isotope": "55Mn", "quadrupole_coupling_size_MHz": 31.5, "highest_NQR_line_MHz": 9.22}, "Mn3": {"Vzz_1e21_V_per_m2": 6.33, "asymmetry": 0.82, "Vzz_axis": "towards a neighbouring F", "isotope": "55Mn", "quadrupole_coupling_size_MHz": 50.5, "highest_NQR_line_MHz": 13.8}, "O1": {"Vzz_1e21_V_per_m2": -11.9, "asymmetry": 0.58, "isotope": "17O", "quadrupole_coupling_size_MHz": 7.35, "highest_NQR_line_MHz": 2.08}, "O2": {"Vzz_1e21_V_per_m2": -12.2, "asymmetry": 0.17, "isotope": "17O", "quadrupole_coupling_size_MHz": 7.58, "highest_NQR_line_MHz": 2.26}, "F1": {"Vzz_1e21_V_per_m2": 15.3, "asymmetry": 0.19}, "F2": {"Vzz_1e21_V_per_m2": 13.8, "asymmetry": 0.23}, "F3": {"Vzz_1e21_V_per_m2": -9.34, "asymmetry": 0.94}, "F4": {"Vzz_1e21_V_per_m2": 13.5, "asymmetry": 0.23}, "F5": {"Vzz_1e21_V_per_m2": 14.8, "asymmetry": 0.19}, "F6": {"Vzz_1e21_V_per_m2": -9.86, "asymmetry": 0.86}}}, "ground_state": {"method": "r²SCAN+U", "program": "dft", "energy_above_hull_meV_per_atom": 63, "magnetic_order": "ferromagnetic", "kind_of_order_is_decided_in_this_method": false}, "notes_on_the_results": {"notes": ["By Löwdin's projections, Mn1's d orbitals hold 4.83 electrons, and dxy + dx²−y² − (dxz + dyz)/2 − dz² is −0.08, with z along the axis of Vzz; Mn2's d orbitals hold 4.95 electrons, and dxy + dx²−y² − (dxz + dyz)/2 − dz² is +0.19, with z along the axis of Vzz; Mn3's d orbitals hold 4.87 electrons, and dxy + dx²−y² − (dxz + dyz)/2 − dz² is +0.40, with z along the axis of Vzz. These counts move charge from anions to cations, so they compare only between sites with like neighbours, and to about 0.03 electron. A positive imbalance makes Vzz more positive, but uneven p orbitals, which aren't counted, often outweigh it.", "At O1, O2, F1, F2, F3, F4, F5 and F6, a coarser mesh of k-points may change the gradient by up to a quarter, or by 0.04 × 10²¹ V/m² where it is small.", "Where the asymmetry is near 1, Vzz's sign and axis say little.", "The remaining notes are on the crystal's structure and ground state.", "The electrons with a U may settle in several states, and this is the lowest that a search found in this cell.", "The crystal comes out as a metal with its U, which suits insulators: a U favours moments, and an order of charges or orbitals that would open a gap can be missed."]}, "run_times": {"this_property": ["r²SCAN+U single point with electric field gradients, 2 runs (22 atoms, spin-polarised): 2.4 min (360 k-points) and 3.2 min (800 k-points) on 16 vCPUs (AMD EPYC).", "r²SCAN+U single point (22 atoms, 360 k-points, spin-polarised): 3.1 min on 16 vCPUs (Intel Xeon).", "Together these used 2.3 vCPU-hours."]}}